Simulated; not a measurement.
{"formula": "Mo2Rh9Zn", "space_group": "P4/mmm", "property": "orbital make-up of the electronic states", "method": {"name": "r²SCAN, with Löwdin's projections of the states", "program": "our DFT code", "known_error": "In our tests on 61 crystals, our DFT code and VASP agreed within 0.05 eV on a centre and 1 point on a share nine times in ten, but another choice of orbitals often changes a share by 10 to 60% of itself, and typically moves a centre by 0.1 eV, or by 0.3 for an early metal's d and 0.7 for a metal's p."}, "notes": ["Our DFT code projects the states on free atoms' orbitals, made orthogonal by Löwdin's method, and our own script averages over energy, so counts and shares are approximate.", "A shell's centre is the mean energy of the middle 80% of its filled states, over all its element's atoms, and its marks are the means around their 10% and 90% points. Its count includes its share of the bonds, so a formally empty shell has one too.", "In our tests against measurement (in arXiv:1505.05245 and arXiv:2007.11150), r²SCAN put the d states of Zn and Cd 1.6 to 3.2 eV too high.", "Energies are from the Fermi level, and states are counted down to −12 eV, or −17 for Mo 4d and Zn 3d. A shell may have gaps between its marks, so its centre is a mean and needn't be a level. Weight in a distant band can pull a mark far out, and the centre too.", "Densities of states are of both spins, and are converged to about 5%, except beside narrow peaks and in dips. Those at the Fermi level are averaged over about 0.1 eV, so beside a steep edge they take in its tail.", "The rest of the states lies in shells that aren't named, such as most elements' outer s, or in no orbital, as between the atoms. Most metals' empty p shells aren't projected on, so their neighbours' counts and shares take in part of that weight."], "values": {"filled_shells": {"Mo 4d": {"electrons_per_atom": 5.0, "centre_eV": -3.42, "lower_mark_eV": -5.7, "upper_mark_eV": -0.9}, "Rh 4d": {"electrons_per_atom": 8.2, "centre_eV": -3.05, "lower_mark_eV": -5.4, "upper_mark_eV": -0.8}, "Zn 3d": {"electrons_per_atom": 10.0, "centre_eV": -7.01, "lower_mark_eV": -7.1, "upper_mark_eV": -6.1}}, "states_at_the_fermi_level_per_eV_per_atom": 0.69, "mean_states_per_eV_per_atom_in_ranges_from_the_fermi_level": {"−1.5 to 0 eV": 1.08, "−0.3 to 0 eV": 0.74, "0 to 0.3 eV": 0.68, "0 to 1.5 eV": 0.93}, "shares_at_the_fermi_level_percent": {"Rh 4d": 72, "Mo 4d": 15, "the rest": 12}, "states_at_the_fermi_level_per_eV_per_atom_of_its_element": {"Mo 4d": 0.62, "Rh 4d": 0.67, "Zn 3d": 0.035}}, "structure": {"cell": {"a": 3.824, "c": 11.438}, "sites": [["Mo", "2g", 0, 0, 0.3259], ["Rh", "1c", 0.5, 0.5, 0], ["Rh", "2e", 0, 0.5, 0.5], ["Rh", "2h", 0.5, 0.5, 0.3358], ["Rh", "4i", 0, 0.5, 0.1701], ["Zn", "1a", 0, 0, 0]], "relaxed_in": "r²SCAN", "starting_structure": "a calculated one from the Alexandria database"}, "ground_state": {"method": "r²SCAN", "program": "our DFT code", "energy_above_hull_meV_per_atom": 11, "magnetic_order": "none"}, "notes_on_the_results": {"notes": ["Within 1.5 eV of the Fermi level the density of states, per eV and atom and averaged over about 0.1 eV, is highest (1.44) at −1.30 eV. Within 1.5 eV of the Fermi level it is lowest (0.64) at +0.25 eV."]}, "run_times": {"this_property": ["Our DFT code, r²SCAN single point with density of states (12 atoms, 243 k-points, 1,734-point k-mesh for the density of states): 28 s on 16 vCPUs (Intel Xeon)."]}}